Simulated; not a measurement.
{"formula": "Cu2InBSe4", "space_group": "I-4", "property": "point defect", "of": {"defect": "interstitial H"}, "method": {"name": "HSE06 supercell at one k-point, with the atoms held where r²SCAN left them after a search in PBEsol, and corrected for its size", "program": "VASP 6.6.1, with our DFT code for the band gap and the permittivities, our DFT code for the step to the valence-band top, and pydefect 0.10.1 for the correction", "known_error": "Hydrogen's levels were 0.09 eV from measured ones on average in eight semiconductors. Any check of this hybrid's levels against measurement, here or in the notes, used r²SCAN's step from the supercell's highest filled level to the valence-band top. None was repeated with the hybrid's own step, which is used here. That step is calculated in our DFT code, and is taken to be the same in VASP."}, "notes": ["Charges from +1 to −1 were calculated, in a supercell of 48 atoms whose images lie 10.3 Å apart. There, at one mean-value k-point, away from Γ, VASP relaxed ten defect structures with PBEsol, and then, with r²SCAN, the best at each charge that the defect held. A relaxation stops, often at its first step in the second functional, once it is predicted to gain under 4 meV more in the first or 8 meV in the second, and that gain is counted. One that runs out of steps may have up to 50 meV left. The size correction (after Kumagai and Oba) uses a static permittivity of 11.8.", "Only its likeliest places were calculated, so a lower one may have been missed. Only the nearest neighbours are listed, so longer bonds may be left out.", "The remaining notes are on the crystal's structure and ground state.", "r²SCAN puts Cu's and Ag's filled d levels too high, so such a compound's gap is typically 0.6 to 1.1 eV too narrow, and can close."], "structure": {"cell": {"a": 5.515, "c": 10.827}, "sites": [["Cu", "2a", 0, 0, 0], ["Cu", "2c", 0, 0.5, 0.25], ["In", "2b", 0, 0, 0.5], ["B", "2d", 0, 0.5, 0.75], ["Se", "8g", 0.2059, 0.2615, 0.8579]], "relaxed_in": "r²SCAN", "starting_structure": "a calculated one from the Open Quantum Materials Database"}, "values": {"host_band_gap_eV": 1.72, "stable_charges": [1, -1], "transition_levels": [{"charges": "+1/-1", "above_valence_band_eV": 0.66, "below_conduction_band_eV": 1.06}]}, "ground_state": {"method": "r²SCAN", "program": "our DFT code", "energy_above_hull_meV_per_atom": 51, "magnetic_order": "none"}, "notes_on_the_results": {"notes": ["VASP then ran HSE06 on three of the defect's structures and on the perfect cell, with the atoms held. Those are the states that were stable in r²SCAN or might become so, and the hybrid hasn't tested any other charge. The valence-band top is the perfect cell's highest level, moved by HSE06's own step from its k-point to the true top, and the gap of 1.7 eV is HSE06's by our DFT code. The step from the perfect cell's highest filled level to the valence-band top is 0.19 eV, by two HSE06 runs in our DFT code on r²SCAN's structures: the perfect supercell at its one k-point, and the crystal's own cell on a k-mesh. Having only one k-point shifts that level, usually downwards through the exact exchange, and counting the step from it cancels that error.", "As the Fermi level rises through the gap, the defect's charge goes from +1 to −1. (+1/−1) lies 0.66 eV above the valence-band top and 1.06 eV below the conduction-band bottom. It takes more than one electron at once (negative U), and there the charge 0 lies 0.57 eV higher by a hydrogen-like estimate.", "Counting from the valence-band top, the study from r²SCAN's energies, in the same gap, has (+1/−1) at 0.66 eV.", "At a charge of +1, it has 1 Se at 1.55 Å and 1 Cu at 1.81 Å. At a charge of −1, it has 1 B at 1.19 Å, and one B atom has moved 1.2 Å towards it."]}, "run_times": {"this_property": ["Our DFT code, r²SCAN single point (8 atoms, 4×4×4 k-mesh): 8 s on 4 vCPUs (AMD EPYC).", "Our DFT code, HSE06 single point with band energies (8 atoms, 5×5×5 k-mesh, bands at 2 k-points): 72 s on 16 vCPUs (AMD EPYC).", "Our DFT code, r²SCAN single point with band energies (8 atoms, 128 k-points, bands at 4 k-points): 11 s on 4 vCPUs (AMD EPYC).", "Our DFT code, r²SCAN DFPT Γ-point phonons, permittivity and Born charges with their ground state (8 atoms, 128 k-points, 432-point k-mesh for the density and further k-points of its own for the field's response): 2.2 min on 16 vCPUs (AMD EPYC).", "pydefect, finite-size charge corrections, 12 runs: 2 to 3 s each on 4 vCPUs, summing to 28 s.", "Our DFT code, HSE06 single point of the perfect supercell for the step to the valence-band top (48 atoms, 1 k-point): 30 s on 16 vCPUs (Intel Xeon).", "Our DFT code, HSE06 single point with band edges for the step to the valence-band top (8 atoms, 125 k-points): 37 s on 16 vCPUs (Intel Xeon).", "Its runs, timed or not, include those on the perfect crystal, and the semilocal search for the defect's structures."]}}